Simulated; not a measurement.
{"formula": "InGaP2", "space_group": "R3m", "property": "shifts of the vibrations at Γ with pressure", "method": {"name": "harmonic modes at Γ, from force constants by perturbation theory in r²SCAN, in cells with 2% less and more volume, with the shape and atoms relaxed", "program": "The DFT code, with our own scripts for the modes and their slopes", "known_error": "In our tests on 14 insulators without moments, half of 62 measured slopes, all under 10 cm⁻¹ per GPa, were met within 0.4, and nine in ten within 1.1."}, "notes": ["A Grüneisen parameter is −d ln ν/d ln V, and a slope is that times the frequency over the bulk modulus, both at zero pressure and 0 K.", "In our tests, two codes' Grüneisen parameters differed by up to 0.15 for lines above 170 cm⁻¹, and mostly by up to 0.4 for those from 90 to 150, and none under 90 was compared. For a line near 90 cm⁻¹ that pressure softens fast, they were −5.9 and −4.4.", "Polar modes are taken at their transverse frequencies."], "caution": "The crystal's structure or ground state is in some doubt; see the notes after the results.", "values": {"highest_mode_slope_cm-1_per_GPa": 6.4, "highest_mode_gruneisen_parameter": 1.34, "least_gruneisen_parameter_of_modes_from_50_cm-1": -1.3, "modes": [{"frequency_cm-1": 67, "symmetry": "E", "allowed_in": "Raman and infrared", "gruneisen_parameter": -1.3, "slope_cm-1_per_GPa": -1.1, "kinetic_energy_and_motion": "Ga 43%, In 35%, P 22%"}, {"frequency_cm-1": 199, "symmetry": "A1", "allowed_in": "Raman and infrared", "gruneisen_parameter": 0.94, "slope_cm-1_per_GPa": 2.5, "kinetic_energy_and_motion": "Ga 49%, In 46%"}, {"frequency_cm-1": 313, "symmetry": "E", "allowed_in": "Raman and infrared", "gruneisen_parameter": 1.56, "slope_cm-1_per_GPa": 6.5, "kinetic_energy_and_motion": "P 71%, Ga 29%; stretches Ga–P"}, {"frequency_cm-1": 327, "symmetry": "E", "allowed_in": "Raman and infrared", "gruneisen_parameter": 1.11, "slope_cm-1_per_GPa": 4.8, "kinetic_energy_and_motion": "P 82%, In 18%; stretches In–P"}, {"frequency_cm-1": 328, "symmetry": "A1", "allowed_in": "Raman and infrared", "gruneisen_parameter": 1.14, "slope_cm-1_per_GPa": 5.0, "kinetic_energy_and_motion": "P 78%; stretches In–P"}, {"frequency_cm-1": 358, "symmetry": "A1", "allowed_in": "Raman and infrared", "gruneisen_parameter": 1.34, "slope_cm-1_per_GPa": 6.4, "kinetic_energy_and_motion": "P 92%; stretches Ga–P"}], "bulk_modulus_GPa": 75, "percent_change_of_axes_for_1_percent_of_volume": {"a": 0.35, "c": 0.3}}, "structure": {"cell": {"a": 4.014, "c": 19.761}, "sites": [["In", "3a", 0, 0, 0], ["Ga", "3a", 0, 0, 0.4997], ["P", "3a", 0, 0, 0.1293], ["P", "3a", 0, 0, 0.6187]], "relaxed_in": "r²SCAN", "starting_structure": "a calculated one from the Materials Project"}, "ground_state": {"method": "r²SCAN", "program": "dft", "energy_above_hull_meV_per_atom": 42, "magnetic_order": "none"}, "notes_on_the_results": {"notes": ["A separate calculation of its harmonic spectrum, by frozen waves, found no imaginary mode at its own wavevectors.", "The remaining notes are on the crystal's structure and ground state.", "Another structure of this formula, one from Alexandria in space group I-42d, lies 30 meV per atom below the crystal.", "At its size, the gap in r²SCAN is typically 20 to 40% too narrow, by our tests, and can be under half the real one."]}, "run_times": {"this_property": ["r²SCAN relaxation in a fixed cell, 5 runs (4 atoms, 500 k-points): from 8 s (1 step) to 15 s (4 steps) on 4 vCPUs (Intel Xeon), summing to 60 s.", "r²SCAN DFPT Γ-point phonons with their ground state, 3 runs (4 atoms, 256 k-points): 8 to 10 s each on 16 vCPUs (AMD EPYC), summing to 27 s.", "Together these used 11 vCPU-minutes."]}}